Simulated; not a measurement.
{"material": "amorphous Si₈₇Ba₁₃ oxynitride with 55% N", "nominal_atomic_percent": {"Ba": 5.27, "N": 32.7, "O": 26.76, "Si": 35.27}, "how_its_cells_were_made": "The learned potential PET-MAD-S 1.6 cooled 6 melts of about 100 atoms (starting temperature 3700 to 4000 K) at 82 to 87 K/ps, with its pressure corrected to DFT's, to 45% of their starting temperature, and then to 300 K in a few ps. VASP, in r²SCAN+rVV10 without spin, then relaxed each glass's atoms and volume at 0 K. Springs kept the hot anions from pairing. So fast a quench leaves more disorder than a real glass has, and the composition may really crystallise or unmix.", "cell": "Number 5 of 6. One cell's values scatter about the glass's.", "atoms_in_the_cell": {"Ba": 5, "N": 32, "O": 27, "Si": 35}, "structure": {"method": "A learned potential's quench, last relaxed in r²SCAN+rVV10 by our DFT code.", "cubic_cell_side_angstrom": 10.934, "positions_angstrom": {"Ba": [[9.88, 8.43, 4.42], [9.08, 8.14, 9.6], [6.63, 4.24, 9.0], [6.75, 6.72, 1.63], [2.71, 10.33, 5.29]], "N": [[7.57, 0.83, 9.51], [0.39, 3.57, 9.15], [4.23, 5.94, 5.93], [9.17, 2.44, 7.64], [4.85, 8.63, 1.86], [3.83, 1.39, 6.26], [5.38, 0.08, 0.26], [8.31, 9.18, 2.3], [2.57, 0.09, 9.1], [10.7, 3.91, 6.36], [0.53, 6.17, 10.28], [4.39, 8.17, 4.76], [2.52, 3.82, 6.17], [1.06, 5.86, 7.61], [5.27, 6.75, 9.39], [4.95, 4.65, 0.14], [5.27, 2.6, 1.98], [2.74, 10.57, 1.28], [2.98, 6.64, 0.47], [0.16, 3.85, 0.91], [1.93, 8.12, 9.0], [9.41, 5.74, 3.98], [10.65, 8.4, 7.45], [5.13, 1.26, 8.74], [3.37, 2.13, 0.05], [0.72, 6.06, 2.17], [1.25, 5.96, 4.89], [7.71, 0.94, 1.5], [3.35, 6.48, 3.26], [9.52, 10.35, 10.93], [6.93, 1.15, 6.72], [0.07, 9.99, 2.53]], "O": [[9.15, 6.05, 0.62], [0.81, 1.37, 10.9], [3.9, 9.02, 10.36], [2.74, 4.2, 1.82], [2.88, 5.13, 9.35], [9.17, 10.65, 7.69], [0.52, 3.81, 3.57], [5.88, 10.93, 2.83], [4.11, 9.02, 7.85], [7.94, 10.85, 4.33], [6.15, 7.7, 7.0], [1.04, 1.72, 7.15], [0.1, 10.49, 5.69], [6.98, 4.44, 3.4], [7.97, 4.5, 5.96], [1.08, 8.52, 0.64], [9.36, 2.23, 10.58], [2.38, 8.82, 3.12], [6.32, 9.41, 9.08], [4.54, 3.85, 4.3], [5.28, 3.46, 6.87], [3.0, 2.7, 8.47], [2.16, 7.87, 6.19], [1.75, 1.9, 2.25], [6.84, 6.61, 4.77], [8.87, 2.23, 4.99], [6.36, 2.06, 4.34]], "Si": [[8.6, 0.82, 10.92], [5.8, 3.28, 3.48], [10.67, 5.56, 0.77], [1.15, 4.89, 6.2], [2.92, 6.79, 5.02], [1.69, 7.43, 10.55], [4.16, 4.24, 5.85], [1.23, 7.56, 7.52], [7.49, 10.58, 2.75], [9.14, 3.35, 6.12], [3.04, 9.46, 9.04], [1.26, 5.1, 9.13], [6.04, 0.06, 9.6], [3.93, 8.1, 3.11], [4.26, 9.78, 0.81], [10.48, 9.97, 7.04], [7.89, 5.33, 4.51], [4.07, 5.87, 10.26], [5.38, 8.14, 8.42], [8.2, 1.05, 7.93], [9.69, 9.85, 1.56], [7.54, 1.3, 5.1], [1.53, 9.5, 1.89], [5.97, 1.06, 1.56], [0.12, 5.43, 3.69], [10.87, 2.81, 7.69], [2.59, 2.3, 6.95], [2.18, 1.16, 0.83], [3.49, 1.44, 9.36], [10.9, 2.72, 10.6], [4.15, 3.39, 0.89], [5.26, 1.73, 7.07], [1.21, 3.4, 2.19], [5.46, 7.13, 5.61], [2.47, 5.95, 1.94]]}}, "density": {"method": "The volume that VASP's r²SCAN+rVV10 gave after the learned potential's quench.", "known_error": "It was 4% from the measured density (root mean square) in 45 oxide glasses and dense films.", "g_per_cm3": 3.24}, "thermal_conductivity": {"method": "Calculated by the harmonic theory of Allen and Feldman, in r²SCAN+rVV10 without spin, by our plane-wave PAW DFT code. That relaxed the cell's atoms again at its volume, to 0.003 eV/Å, and found its force constants by perturbation theory, at 500 eV and Γ. They were interpolated to 4×4×4 wavevectors, with the long-ranged forces of the Born charges. A mode's diffusivity sums its couplings to the others by the heat flux, and we gave that sum's delta function a Gaussian's standard deviation of 1.6 meV, which is four spacings of the lower half of the modes. The modes have Bose–Einstein statistics, and the structure is frozen at every temperature. Anharmonicity, the long free paths of sound waves, any electrons' heat and a film's interfaces are left out.", "known_error": "It usually reads low, and it failed its check on films. For about 55 bulk oxide glasses at room temperature, it gave a median 0.8 of the measured value, and 0.65 to 1.1 for eight in ten. About a quarter of those were measured as diffusivities, which we multiplied by our own heat capacities. For 19 oxide and nitride films the median was 0.8 too, but that range was 0.5 to 1.6, and it predicted the changes between one laboratory's films no better than assuming none. In–Zn and In–Ga–Zn oxides read 0.45 to 0.75, and no oxide of Hf or Zr could be checked. Other temperatures are nearly unchecked, and the cold values can be much lower still, as Si₃N₄'s was at 100 K.", "at_300_k_w_per_m_k": 0.894, "along_x_y_and_z_at_300_k_w_per_m_k": [0.906, 0.872, 0.903], "by_temperature_w_per_m_k": {"100 K": 0.343, "150 K": 0.542, "200 K": 0.694, "250 K": 0.808, "300 K": 0.894, "400 K": 1.01, "500 K": 1.08, "600 K": 1.13}}, "dielectric_response": {"method": "Perturbation theory in r²SCAN+rVV10 by our DFT code, on a shifted 2×2×2 mesh, with the ions' part from the harmonic modes at Γ. One soft mode can dominate that part in a cell.", "known_error": "These weren't themselves checked against measurements. In 356 oxide cells both constants were a median 2% above those of a method in VASP, whose static constant erred by about 25% against measured oxides. That one was 1.6 to 1.8 times too high for five of nine films with much La or Zr, and only 0.4 to 0.6 of the four highest measured constants, those of Nb₂O₅, SrTa₂O₆, LaLuO₃ and a bismuth borate.", "electronic_dielectric_constant": 3.26, "static_dielectric_constant": 8.73, "mean_born_charges_e": {"Ba": 2.67, "N": -2.26, "O": -1.91, "Si": 3.15}}, "run_times": ["r²SCAN+rVV10 relaxation, perturbation theory with a field and Allen–Feldman sums in our DFT code (99 atoms): 326 s on 16 vCPUs (AMD EPYC)."]}